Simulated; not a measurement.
{"formula": "CuFeIrO6", "space_group": "C2/c", "property": "electric field gradients and quadrupole couplings", "method": {"name": "r²SCAN+U (U = 3 eV on Cu and 2.5 eV on Fe)", "program": "dft", "known_error": "These runs use the DFT code's usual PAW data, as the ground state did."}, "notes": ["The gradients are for atoms at rest. Vzz is the tensor's principal value of largest size. A coupling is the size of eQVzz/h, for the isotope's tabulated quadrupole moment Q (Stone, IAEA, INDC(NDS)-0833, 2021). A site's number counts its element's sites in the structure's order.", "Spin–orbit coupling is left out, which can move the gradients at and beside Ir. In our tests it moved some heavy elements' by next to nothing, and Bi's in Bi₂Se₃ by over half.", "The gradients are those of the magnetic state, whose order, uneven filling of the orbitals or slight distortion can give a site a gradient or an asymmetry that the structure's symmetry forbids. Where it makes a site's atoms differ, the largest is given. An NQR line leaves out the hyperfine field of that order, which would split it.", "The gradient at Ir depends on how its open d shell is filled, which spin–orbit coupling, left out here, can change. In our tests on four salts of Fe with nearly degenerate d orbitals, the splittings were mostly 1.6 to 3 times too large.", "The remaining notes are on the crystal's structure and ground state.", "A non-collinear magnetic order, of which none was calculated, may be lower.", "The ground state's band edges weren't searched for again with spin–orbit coupling, so its gap with that may be too wide. The ground state's two gaps alone don't show whether spin–orbit coupling has inverted the bands.", "The magnetic orders were compared without spin–orbit coupling, which is strong on Ir, and can change which is lowest.", "r²SCAN+U can choose the wrong magnetic order, or give one to a crystal that really has none.", "Where Cu is beyond divalent, the gap and the moments can be false: r²SCAN with a U gave both to LaCuO₃, whose films are paramagnetic metals (Wang et al., arXiv:2504.07369, 2025).", "With a U, an order of the d orbitals can distort a crystal far more than it really does."], "caution": "Some of these results are doubtful; see the notes after them.", "values": {"sites": {"Cu": {"Vzz_1e21_V_per_m2": -16.2, "asymmetry": 0.83, "isotope": "63Cu", "quadrupole_coupling_size_MHz": 86.4, "highest_NQR_line_MHz": 47.9}, "Fe": {"Vzz_1e21_V_per_m2": 1.28, "asymmetry": 0.43}, "Ir": {"Vzz_1e21_V_per_m2": 13.9, "asymmetry": 0.57, "Vzz_axis": "at 84° to its shortest bond (to O)", "isotope": "191Ir", "quadrupole_coupling_size_MHz": 275, "highest_NQR_line_MHz": 144}, "O1": {"Vzz_1e21_V_per_m2": -5.32, "asymmetry": 0.03, "isotope": "17O", "quadrupole_coupling_size_MHz": 3.29, "highest_NQR_line_MHz": 0.987}, "O2": {"Vzz_1e21_V_per_m2": 6.57, "asymmetry": 0.97, "isotope": "17O", "quadrupole_coupling_size_MHz": 4.07, "highest_NQR_line_MHz": 1.08}, "O3": {"Vzz_1e21_V_per_m2": -8.68, "asymmetry": 0.24, "isotope": "17O", "quadrupole_coupling_size_MHz": 5.37, "highest_NQR_line_MHz": 1.59}}}, "structure": {"cell": {"a": 5.174, "b": 8.391, "c": 8.71, "beta": 92.83}, "sites": [["Cu", "4a", 0, 0, 0], ["Fe", "4e", 0, 0.3326, 0.25], ["Ir", "4e", 0, 0.6729, 0.25], ["O", "8f", 0.1269, 0.5, 0.1318], ["O", "8f", 0.1551, 0.1679, 0.6269], ["O", "8f", 0.1691, 0.176, 0.1347]], "relaxed_in": "r²SCAN+U (U = 3 eV on Cu and 2.5 eV on Fe)", "starting_structure": "a calculated one from the Alexandria database"}, "ground_state": {"method": "r²SCAN+U", "program": "dft", "energy_above_hull_meV_per_atom": 131, "magnetic_order": "antiferromagnetic", "kind_of_order_is_decided_in_this_method": false}, "notes_on_the_results": {"notes": ["By Löwdin's projections in the DFT code, Ir's d orbitals hold 6.59 electrons, and dxy + dx²−y² − (dxz + dyz)/2 − dz² is +0.02, with z along the axis of Vzz. These counts move charge from anions to cations, so they compare only between sites with like neighbours, and to about 0.03 electron. A positive imbalance makes Vzz more positive, but uneven p orbitals, which aren't counted, often outweigh it.", "The gradient at Ir is less sure than the known error says.", "Where the asymmetry is near 1, Vzz's sign and axis say little.", "The remaining notes are on the crystal's structure and ground state.", "The crystal's relaxation began in space group P-31c with 18 atoms in the primitive cell, and didn't keep that symmetry.", "The magnetic order is undecided, since the runs disagree on how the lowest states rank.", "Against the structure on which the magnetic orders were first compared, the lowest one's relaxation strains the crystal by up to 2.6% and shifts atoms by up to 0.09 Å.", "The electrons with a U may settle in several states, and this is the lowest that a search found in this cell.", "The crystal has moments on Ir, which has no U, and in our tests on such compounds so narrow a gap in r²SCAN+U was typically a seventh of HSE06's."]}, "run_times": {"this_property": ["r²SCAN+U single point with electric field gradients (36 atoms, 108 k-points, spin-polarised): 95 s on 16 vCPUs (Intel Xeon).", "r²SCAN+U single point (36 atoms, 108 k-points, spin-polarised): 68 s on 16 vCPUs (Intel Xeon).", "Together these used 43 vCPU-minutes."]}}